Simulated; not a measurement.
{"formula": "LiAgCaCl4", "space_group": "Imma", "property": "effective masses", "method": {"name": "r²SCAN without spin–orbit coupling or phonons, as the bare bands' conductivity masses, averaged over each edge's carriers at 300 K", "program": "The DFT code and BoltzTraP2 26.3.1", "known_error": "We have no test on bands as narrow as its holes', whose masses depend strongly on the functional, and whose real carriers often hop as small polarons, while in our tests the electrons' masses of 12 semiconductors were 8% off HSE06's."}, "notes": ["A carrier's mass is the harmonic mean over directions.", "The distance to the next band is the least at one k-point, among the states within 0.1 eV of the edge.", "The remaining notes are on the crystal's structure and ground state.", "r²SCAN puts Cu's and Ag's filled d levels too high, so such a compound's gap is typically 1 to 2 eV too narrow, and can close."], "structure": {"cell": {"a": 7.567, "b": 8.14, "c": 10.963}, "sites": [["Li", "4c", 0.25, 0.25, 0.25], ["Ag", "4e", 0, 0.25, 0.6597], ["Ca", "4a", 0, 0, 0], ["Cl", "8h", 0, 0.0344, 0.2461], ["Cl", "8i", 0.2413, 0.25, 0.0061]], "relaxed_in": "r²SCAN", "starting_structure": "a calculated one from the Alexandria database"}, "values": {"electron_mass_mₑ": 0.48, "electron_masses_by_direction_mₑ": {"along b": 0.4, "along c": 0.51, "along a": 0.55}, "electron_density_of_states_mass_mₑ": 0.47, "effective_density_of_conduction_states_at_300_K_per_cm3": 8.1e+18, "conduction_bottom_at": "Γ", "distance_to_the_next_conduction_band_eV": 1.12, "hole_mass_mₑ": 3.2, "hole_masses_by_direction_mₑ": {"along c": 2.2, "along a": 4.1, "along b": 4.5}, "hole_density_of_states_mass_mₑ": 3.7, "effective_density_of_valence_states_at_300_K_per_cm3": 1.8e+20, "valence_top_at": "Γ", "distance_to_the_next_valence_band_eV": 0.03}, "ground_state": {"method": "r²SCAN", "program": "dft", "energy_above_hull_meV_per_atom": 18, "magnetic_order": "none"}, "run_times": {"this_property": ["r²SCAN single point with band energies, 3 runs (14 atoms, 3×3×3 k-mesh): from 8 s (bands at 1 k-point) to 16 s (bands at 38 k-points) on 4 vCPUs, summing to 38 s.", "r²SCAN single point with band energies, 4 runs (14 atoms, 3×3×3 k-mesh): from 7 s (bands at 123 k-points) to 23 s (bands at 320 k-points) on 16 vCPUs (Intel Xeon), summing to 67 s.", "BoltzTraP2, band interpolation and Boltzmann transport (14 atoms, 7 bands, 383 irreducible k-points): 10 s on 4 vCPUs (AMD EPYC).", "Together these used 21 vCPU-minutes."]}}